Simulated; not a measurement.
{"formula": "Ni6Ga2N", "space_group": "P4/mmm", "property": "Bader charges", "method": {"name": "r²SCAN, with Bader's analysis of the density", "program": "our DFT code", "known_error": "In our tests on over 100 crystals, our DFT code's and VASP's mean charges of an element differed by 0.01 e in the median, and by about 0.3 e at most, in perchlorates, where our DFT code's match a calculation with all the electrons."}, "notes": ["Sites are numbered by element in the order of the structure's list, and are given only where an element's atoms differ by 0.05 e or more.", "A Bader charge is not an oxidation state: in a salt it's usually smaller, and in an alloy it also counts how the atoms share the space.", "Our own script averages the atoms' charges, and gives any maximum of the density on a bond between two like atoms of a non-metal or metalloid to those atoms.", "Electrons between the atoms, as in an electride, count as an atom's unless the density has a maximum there."], "caution": "The crystal's structure or ground state is in some doubt; see the notes after the results.", "values": {"mean_charges_e": {"Ni": 0.08, "Ga": 0.38, "N": -1.22}, "charges_of_unlike_sites_e": {"Ni1": -0.17, "Ni2": 0.33, "Ni3": 0.08}, "mean_basin_volumes_Å3": {"Ni": 10.9, "Ga": 12.2, "N": 7.3}}, "structure": {"cell": {"a": 3.67, "c": 7.223}, "sites": [["Ni", "2e", 0, 0.5, 0.5], ["Ni", "2f", 0, 0.5, 0], ["Ni", "2g", 0, 0, 0.259], ["Ga", "2h", 0.5, 0.5, 0.2712], ["N", "1a", 0, 0, 0]], "relaxed_in": "r²SCAN", "starting_structure": "a calculated one, made by putting other elements into a structure from the Materials Project or the Crystallography Open Database and relaxing it with the learned potential PET-OMat"}, "ground_state": {"method": "r²SCAN", "program": "our DFT code", "energy_above_hull_meV_per_atom": 66, "magnetic_order": "ferromagnetic", "kind_of_order_is_decided_in_this_method": false}, "notes_on_the_results": {"notes": ["The remaining notes are on the crystal's structure and ground state.", "The magnetic order is undecided, since the lowest states are too close to rank with confidence. DFT often gives a metal weak moments that the real one lacks, so this one's may not be real."]}, "run_times": {"this_property": ["Our DFT code, r²SCAN single point with Bader charges (9 atoms, 968 k-points, spin-polarised): 2.8 min on 4 vCPUs (AMD EPYC)."]}}